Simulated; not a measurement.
{"film": "amorphous In–Ga oxide (In:Ga = 1:1)", "defect": "none", "method": "Plane-wave PAW DFT in VASP 6.6.1, with the potentials In_d, Ga_d_GW, Zn, O and H, at 450 eV, in a periodic amorphous cell of about 72 metal atoms, made self-consistent at the one k-point (¼, ¼, ¼). Each run begins with a rough one in PBEsol, which in a charged cell gives a BRMIX warning, as it starts from neutral atoms. Every run is a single point at a structure that r²SCAN relaxed in our DFT code, in a cell that a learned potential had quenched. r²SCAN and LAK are meta-GGAs, and HSE06 is a screened hybrid. A quadrupole coupling, as NMR sees it, is C_Q = eQV_zz/h, where V_zz is the largest principal value in size of the electric field gradient at the nucleus, with the atoms at rest and no spin. η is that tensor's asymmetry, from 0 to 1, and near 1 the sign of C_Q means little. Q is 2.85783 for ²H, −25.58 for ¹⁷O, 772 for ¹¹⁵In, 107 for ⁷¹Ga and 122 for ⁶⁷Zn, in mb (Pyykkö, Mol. Phys. 116, 1328, 2018), the last good to 8%. The cores are frozen, so their polarisation is left out. Semicore r²SCAN frees the s and p shells under the metals' d shells, with their _sv_GW potentials at 520 eV. In, Ga and Zn count as bonded to O within 2.65, 2.35 and 2.5 Å, and to H within 2.45, 2.2 and 2.25, and H to O within 1.3.", "film's_making": "The film is modelled by 8 cubic, periodic and stoichiometric cells of 180 atoms, with no surface and no hydrogen of their own. A learned potential cooled each from a melt, at 10 K/ps from 1,900 to 700 K, at no pressure. r²SCAN relaxed the cells to zero pressure, though a cube keeps a shear stress of about 1 GPa, and aged them: it put a vacancy (neutral, and +2) or a proton at each O, or a hydride beside each metal atom, relaxed, undid that and relaxed again, and kept any form that was over 0.04 eV lower with no O–O or metal–metal bond. A wider search can still find lower ones. A sputtered or ALD film isn't made so, and its structure may differ.", "known_errors": "Against PySCF's r²SCAN with all electrons in 11 small molecules, the gradients at In, Ga and Zn were on average 10 to 12% too small with the usual potentials, and 2 to 4% with semicore ones, which free the next s and p shells. With either they were about 4% too small at O, and 3% too large at H. In four cells of amorphous InGaZnO₄, semicore potentials raised In's by 10%, Ga's by 9% and Zn's by 4%. No value here is corrected for that. In five defects' cells with the usual potentials, a cutoff of 600 eV or four k-points moved an element's in r²SCAN by under 1% on average. No larger cell was tried, and no second code has repeated a film.", "lab_check": "Against seven measured couplings of Zn, Ga and O in crystalline oxides and hydroxides, r²SCAN's median miss was 20%, which misses our bar of 15%, LAK's 20% and HSE06's 18%. r²SCAN's were 20 to 26% too small at three Ga, 43% at the one Zn, and up to 17% too large at three O. With semicore potentials, which we tried afterwards, its median miss was 18%. We found none at In or H, or in a film.", "series": "Quadrupole couplings: perfect cells of amorphous In–Ga oxide (In:Ga = 1:1)", "cell": {"name": "cell 4", "atoms": "In36 Ga36 O108", "side_Å": 13.31, "film's_density_g/cm³": 6.02}, "¹¹⁵In": {"columns": "the atom (and its neighbours), its shortest and longest bonds in Å, C_Q in MHz in r²SCAN, LAK, HSE06 and semicore r²SCAN, and η in r²SCAN", "rows": ["0 (5 O) 2.06 2.43 -166 -165 -175 -173 0.72", "1 (7 O) 2.12 2.40 -187 -186 -197 -194 0.52", "2 (5 O) 2.06 2.29 -245 -242 -256 -257 0.55", "3 (5 O) 2.04 2.25 -338 -336 -359 -359 0.84", "4 (5 O) 2.05 2.22 237 234 249 258 0.24", "5 (7 O) 2.19 2.37 108 107 115 115 0.48", "6 (6 O) 2.03 2.41 -394 -393 -416 -410 0.56", "7 (6 O) 2.10 2.36 -179 -178 -189 -188 0.29", "8 (6 O) 2.09 2.43 -162 -161 -170 -175 0.67", "9 (5 O) 2.06 2.37 203 200 214 211 0.70", "10 (4 O) 2.01 2.12 -318 -314 -338 -355 0.86", "11 (6 O) 2.11 2.29 -175 -172 -183 194 0.94", "12 (6 O) 2.10 2.40 161 159 167 163 0.69", "13 (5 O) 2.06 2.19 261 258 276 299 0.84", "14 (6 O) 2.10 2.55 -141 -139 149 153 0.99", "15 (5 O) 2.04 2.16 -178 -176 -189 -192 0.97", "16 (6 O) 2.08 2.35 -162 -160 -171 181 0.96", "17 (6 O) 2.11 2.39 56 56 60 -69 0.85", "18 (6 O) 2.12 2.37 -175 -173 -184 -187 0.49", "19 (5 O) 2.06 2.27 135 133 141 -141 0.95", "20 (6 O) 2.13 2.32 -203 -201 -215 -223 0.68", "21 (6 O) 2.08 2.33 -166 -166 -175 -175 0.76", "22 (6 O) 2.08 2.42 -269 -267 -284 -286 0.15", "23 (4 O) 2.00 2.14 321 316 -342 -351 0.98", "24 (5 O) 2.03 2.31 -365 -363 -385 -392 0.46", "25 (6 O) 2.09 2.28 228 223 239 249 0.63", "26 (5 O) 2.12 2.26 261 258 274 303 0.67", "27 (5 O) 2.04 2.16 182 178 189 205 0.33", "28 (5 O) 2.08 2.19 150 149 154 156 0.25", "29 (5 O) 2.09 2.17 254 250 268 287 0.13", "30 (6 O) 2.00 2.40 -382 -382 -402 -395 0.40", "31 (6 O) 2.11 2.44 211 209 222 224 0.56", "32 (5 O) 2.08 2.21 167 164 175 195 0.57", "33 (5 O) 2.10 2.24 239 235 252 274 0.65", "34 (7 O) 2.09 2.53 -186 -184 -195 -201 0.08", "35 (5 O) 2.08 2.17 237 234 249 266 0.65"], "mean_size_of_C_Q_MHz": {"all": {"r²SCAN": 217, "LAK": 214, "HSE06": 228, "semicore r²SCAN": 235}, "the 16 with 5 O": {"r²SCAN": 226, "LAK": 223, "HSE06": 238, "semicore r²SCAN": 248}, "the 15 with 6 O": {"r²SCAN": 204, "LAK": 203, "HSE06": 215, "semicore r²SCAN": 218}, "the 3 with 7 O": {"r²SCAN": 160, "LAK": 159, "HSE06": 169, "semicore r²SCAN": 170}}}, "⁷¹Ga": {"columns": "the atom (and its neighbours), its shortest and longest bonds in Å, C_Q in MHz in r²SCAN, LAK, HSE06 and semicore r²SCAN, and η in r²SCAN", "rows": ["36 (4 O) 1.83 1.88 -12.1 -12.1 -12.7 -13.3 0.41", "37 (4 O) 1.82 1.92 -11.2 -11.2 -11.5 -12.0 0.87", "38 (4 O) 1.82 1.87 14.6 14.7 15.2 16.1 0.45", "39 (4 O) 1.77 1.90 -21.7 -21.8 -22.4 -23.3 0.62", "40 (4 O) 1.84 1.89 14.2 14.3 14.9 15.5 0.77", "41 (5 O) 1.85 2.00 -13.7 -13.7 -14.0 -15.2 0.65", "42 (6 O) 1.87 2.33 15.3 15.4 15.7 16.3 0.91", "43 (4 O) 1.84 1.90 6.9 6.9 7.1 7.5 0.92", "44 (4 O) 1.81 1.87 -12.0 -12.1 -12.6 -13.5 0.48", "45 (5 O) 1.89 2.14 -18.0 -18.1 -18.8 -19.6 0.68", "46 (4 O) 1.83 1.89 -19.0 -19.1 -20.0 -20.9 0.59", "47 (4 O) 1.80 1.89 -14.0 -14.0 -14.6 -15.5 0.39", "48 (4 O) 1.82 1.84 5.3 5.2 -5.4 5.6 1.00", "49 (4 O) 1.84 1.85 -9.4 -9.4 -9.8 -10.5 0.23", "50 (4 O) 1.80 1.85 -12.7 -12.8 -13.4 -13.8 0.48", "51 (4 O) 1.83 1.85 12.8 12.7 13.1 14.0 0.17", "52 (4 O) 1.81 1.90 -11.4 -11.2 -11.8 -12.1 0.66", "53 (5 O) 1.81 2.11 -19.0 -19.1 -19.7 -19.9 0.70", "54 (4 O) 1.80 1.90 22.6 22.9 23.4 23.9 0.18", "55 (4 O) 1.83 1.88 17.9 17.8 18.7 19.6 0.15", "56 (5 O) 1.80 2.21 26.9 27.2 27.7 28.7 0.42", "57 (4 O) 1.84 1.89 -19.2 -19.3 -20.0 -21.5 0.81", "58 (4 O) 1.81 1.92 21.1 21.2 22.2 23.0 0.44", "59 (4 O) 1.82 1.90 -17.6 -17.6 -18.3 -19.1 0.64", "60 (5 O) 1.84 2.14 -12.9 -13.1 -13.5 -13.5 0.26", "61 (5 O) 1.86 2.04 6.6 6.8 6.9 7.0 0.84", "62 (4 O) 1.82 1.90 24.7 24.5 25.4 26.6 0.34", "63 (4 O) 1.82 1.87 18.4 18.3 18.8 20.4 0.47", "64 (4 O) 1.81 1.85 12.8 12.6 13.2 13.7 0.34", "65 (5 O) 1.86 2.22 -19.2 -19.3 -19.8 -21.1 0.26", "66 (5 O) 1.85 2.14 -14.7 -15.0 -15.3 -16.1 0.51", "67 (4 O) 1.80 1.88 8.3 8.2 8.7 8.7 0.71", "68 (4 O) 1.82 1.87 16.2 16.1 16.7 17.5 0.48", "69 (4 O) 1.83 1.87 9.0 9.1 9.4 10.0 0.82", "70 (4 O) 1.81 1.88 22.8 22.6 23.3 25.2 0.53", "71 (4 O) 1.80 1.89 -16.1 -16.0 -16.9 -17.7 0.69"], "mean_size_of_C_Q_MHz": {"all": {"r²SCAN": 15.3, "LAK": 15.3, "HSE06": 15.9, "semicore r²SCAN": 16.6}, "the 27 with 4 O": {"r²SCAN": 15.0, "LAK": 14.9, "HSE06": 15.5, "semicore r²SCAN": 16.3}, "the 8 with 5 O": {"r²SCAN": 16.4, "LAK": 16.5, "HSE06": 17.0, "semicore r²SCAN": 17.6}}}, "¹⁷O": {"columns": "the atom (and its neighbours), its shortest and longest bonds in Å, C_Q in MHz in r²SCAN, LAK, HSE06 and semicore r²SCAN, and η in r²SCAN", "rows": ["72 (Ga2) 1.80 1.83 -5.54 -5.04 -5.84 -5.55 0.74", "73 (InGa2) 1.84 2.16 3.96 3.68 4.15 3.97 0.67", "74 (InGa2) 1.85 2.14 6.22 5.78 6.47 6.23 0.12", "75 (In2Ga2) 1.88 2.27 -3.35 -3.21 -3.46 -3.34 0.48", "76 (InGa2) 1.83 2.05 5.86 5.50 6.06 5.87 0.15", "77 (Ga3) 1.86 1.89 6.20 5.74 6.43 6.21 0.16", "78 (InGa2) 1.84 2.43 5.17 4.80 5.39 5.17 0.33", "79 (In3Ga) 1.84 2.37 -2.48 -2.30 -2.61 -2.47 0.83", "80 (In2Ga) 1.80 2.13 5.54 5.11 5.79 5.54 0.27", "81 (Ga3) 1.87 1.94 5.86 5.54 6.02 5.88 0.17", "82 (In2) 2.00 2.04 5.78 5.26 6.13 5.79 0.60", "83 (InGa2) 1.81 2.16 3.96 3.68 4.08 3.97 0.36", "84 (InGa2) 1.83 2.12 6.09 5.63 6.32 6.10 0.40", "85 (InGa2) 1.86 2.11 5.43 5.01 5.67 5.44 0.17", "86 (In3Ga) 1.84 2.41 -2.23 -2.07 -2.32 -2.24 0.81", "87 (InGa2) 1.81 2.12 4.05 3.66 4.30 4.06 0.57", "88 (In2Ga) 1.93 2.21 6.15 5.79 6.39 6.15 0.49", "89 (InGa2) 1.82 2.14 6.47 6.15 6.66 6.48 0.30", "90 (InGa2) 1.83 2.11 2.87 2.48 3.15 2.88 0.58", "91 (In3Ga) 1.90 2.39 3.66 3.47 3.80 3.65 0.37", "92 (InGa2) 1.87 2.20 3.56 3.32 3.77 3.57 0.89", "93 (In2Ga2) 1.87 2.29 3.10 3.02 3.11 3.11 0.79", "94 (InGa2) 1.83 2.16 5.84 5.48 6.05 5.85 0.31", "95 (In3) 2.00 2.13 4.16 3.80 4.40 4.15 0.35", "96 (In3) 2.10 2.18 5.64 5.09 6.02 5.64 0.14", "97 (In2Ga2) 1.87 2.33 -2.34 -2.21 -2.44 -2.34 0.76", "98 (InGa2) 1.82 2.12 5.08 4.63 5.36 5.09 0.39", "99 (In2Ga) 1.84 2.25 5.62 5.18 5.83 5.61 0.27", "100 (In4) 2.17 2.31 -1.72 -1.57 -1.83 -1.72 0.80", "101 (Ga3) 1.84 2.00 4.06 3.75 4.22 4.06 0.70", "102 (InGa2) 1.82 2.28 5.87 5.51 6.09 5.89 0.24", "103 (InGa2) 1.84 2.09 5.71 5.34 5.93 5.72 0.08", "104 (In3Ga) 1.86 2.23 2.13 2.06 2.16 2.12 0.46", "105 (InGa2) 1.82 2.09 5.29 4.92 5.52 5.30 0.30", "106 (In3Ga) 1.87 2.41 3.16 2.99 3.28 3.15 0.32", "107 (In2Ga) 1.83 2.19 5.02 4.51 5.34 5.01 0.41", "108 (InGa2) 1.81 2.16 5.36 5.03 5.57 5.38 0.10", "109 (In2Ga) 1.85 2.15 5.23 4.91 5.44 5.23 0.22", "110 (In2Ga) 1.86 2.22 2.89 2.72 3.02 2.90 0.76", "111 (In2Ga2) 1.89 2.26 2.08 2.00 2.14 2.08 0.34", "112 (InGa2) 1.81 2.21 4.91 4.60 5.13 4.92 0.78", "113 (In2Ga) 1.83 2.15 4.67 4.31 4.88 4.68 0.66", "114 (InGa2) 1.84 2.10 5.44 5.02 5.69 5.45 0.30", "115 (In4) 2.07 2.36 -3.30 -3.07 -3.47 -3.28 0.33", "116 (In4) 2.09 2.27 -2.20 -2.06 -2.33 -2.19 0.87", "117 (InGa2) 1.81 2.12 6.48 6.07 6.70 6.49 0.39", "118 (In3Ga) 1.86 2.35 4.00 3.77 4.17 4.01 0.66", "119 (In2Ga2) 1.88 2.40 -2.09 -2.05 -2.11 -2.10 0.26", "120 (In2Ga) 1.83 2.24 3.76 3.47 3.93 3.77 0.23", "121 (In3) 2.03 2.11 5.52 5.08 5.82 5.52 0.67", "122 (In4) 2.16 2.32 -1.97 -1.86 -2.07 -1.96 0.61", "123 (InGa2) 1.83 2.10 6.33 5.96 6.51 6.34 0.47", "124 (In2Ga) 1.82 2.21 3.90 3.60 4.15 3.92 0.32", "125 (InGa2) 1.84 2.08 5.55 5.11 5.79 5.55 0.45", "126 (In2Ga) 1.77 2.17 4.74 4.37 4.93 4.73 0.46", "127 (Ga3) 1.83 2.14 6.26 5.89 6.45 6.28 0.52", "128 (InGa2) 1.86 2.20 5.78 5.46 5.98 5.79 0.49", "129 (In2Ga) 1.95 2.16 4.79 4.51 4.98 4.79 0.30", "130 (In2Ga) 1.80 2.16 4.50 4.15 4.79 4.52 0.82", "131 (In2Ga) 1.83 2.10 4.92 4.53 5.17 4.91 0.59", "132 (In2Ga) 1.82 2.11 4.24 3.86 4.47 4.24 0.52", "133 (In2Ga) 1.85 2.16 5.12 4.68 5.45 5.13 0.57", "134 (InGa2) 1.82 2.44 5.10 4.79 5.29 5.13 0.51", "135 (InGa2) 1.86 2.15 4.19 3.88 4.39 4.19 0.51", "136 (In4) 2.10 2.32 -1.41 -1.21 -1.56 -1.40 0.91", "137 (In2Ga2) 1.90 2.37 2.62 2.48 2.68 2.61 0.58", "138 (InGa2) 1.82 2.27 5.28 4.97 5.42 5.29 0.75", "139 (InGa2) 1.86 2.18 6.64 6.14 6.89 6.65 0.06", "140 (In2Ga) 1.84 2.20 2.75 2.59 2.89 2.75 0.84", "141 (In2Ga) 1.80 2.22 4.74 4.46 4.96 4.72 0.81", "142 (InGa2) 1.84 2.11 6.74 6.37 6.95 6.74 0.28", "143 (In2Ga) 1.87 2.11 6.43 6.01 6.69 6.42 0.32", "144 (In2Ga) 1.82 2.16 5.51 5.13 5.75 5.51 0.25", "145 (In3) 2.01 2.21 5.81 5.32 6.13 5.82 0.68", "146 (InGa2) 1.85 2.09 4.89 4.55 5.09 4.88 0.49", "147 (InGa2) 1.82 2.15 5.35 4.94 5.60 5.36 0.40", "148 (In2Ga2) 1.86 2.37 3.08 2.93 3.23 3.08 0.83", "149 (InGa2) 1.82 2.10 5.72 5.30 5.95 5.72 0.29", "150 (In2Ga) 1.85 2.15 3.83 3.54 4.02 3.84 0.08", "151 (In3) 2.06 2.14 4.04 3.72 4.26 4.05 0.07", "152 (In3Ga) 1.85 2.43 -3.02 -2.85 -3.16 -3.03 0.74", "153 (In3Ga) 1.89 2.55 3.15 3.04 3.26 3.15 0.58", "154 (In3Ga) 2.11 2.28 -2.46 -2.35 -2.53 -2.45 0.23", "155 (InGa2) 1.86 2.17 4.04 3.78 4.22 4.05 0.31", "156 (InGa2) 1.81 2.22 5.95 5.50 6.17 5.97 0.43", "157 (In3Ga) 2.06 2.22 1.62 1.42 1.80 1.61 0.57", "158 (In2Ga2) 1.86 2.53 3.99 3.82 4.10 4.00 0.42", "159 (In4) 2.12 2.42 1.82 1.66 1.87 1.80 0.27", "160 (InGa2) 1.80 2.06 5.12 4.60 5.40 5.12 0.29", "161 (In3Ga) 2.03 2.18 2.12 1.99 2.24 2.10 0.69", "162 (InGa2) 1.86 2.23 5.67 5.29 5.91 5.67 0.28", "163 (In3) 2.05 2.09 4.36 4.04 4.55 4.33 0.30", "164 (In3Ga) 1.85 2.40 2.96 2.85 3.03 2.96 0.77", "165 (InGa2) 1.81 2.15 3.93 3.61 4.16 3.93 0.24", "166 (In4) 2.18 2.30 4.45 4.19 4.65 4.44 0.26", "167 (In3Ga) 1.97 2.26 2.35 2.19 2.47 2.35 0.74", "168 (In4) 2.15 2.24 2.72 2.56 2.85 2.70 0.21", "169 (InGa2) 1.81 2.34 5.70 5.37 5.88 5.71 0.22", "170 (InGa3) 1.88 2.33 -3.20 -3.13 3.28 -3.21 0.98", "171 (In3Ga) 1.85 2.28 -2.02 -1.93 -2.09 -2.03 0.70", "172 (InGa2) 1.82 2.06 6.05 5.74 6.23 6.06 0.54", "173 (In2Ga) 1.83 2.12 3.27 3.02 3.49 3.27 0.06", "174 (In2Ga) 1.83 2.12 4.91 4.63 5.08 4.91 0.40", "175 (In2Ga) 1.89 2.14 4.79 4.41 4.98 4.77 0.81", "176 (InGa2) 1.85 2.11 5.66 5.35 5.87 5.66 0.12", "177 (InGa2) 1.80 2.14 5.91 5.50 6.15 5.93 0.24", "178 (InGa2) 1.87 2.10 6.42 5.95 6.66 6.40 0.33", "179 (InGa2) 1.85 2.09 5.11 4.61 5.38 5.10 0.30"], "mean_size_of_C_Q_MHz": {"all": {"r²SCAN": 4.43, "LAK": 4.12, "HSE06": 4.62, "semicore r²SCAN": 4.43}, "the 75 with 3 metals": {"r²SCAN": 5.12, "LAK": 4.75, "HSE06": 5.34, "semicore r²SCAN": 5.12}, "the 31 with 4 metals": {"r²SCAN": 2.67, "LAK": 2.53, "HSE06": 2.78, "semicore r²SCAN": 2.67}}}, "run_times": ["r²SCAN ground state, with core levels and field gradients, in VASP (180 atoms): 800 s on 16 vCPUs (AMD EPYC).", "LAK ground state, with core levels and field gradients, in VASP (180 atoms): 837 s on 16 vCPUs (Intel Xeon).", "HSE06 ground state, with core levels and field gradients, in VASP (180 atoms): 4,308 s on 16 vCPUs (Intel Xeon).", "semicore r²SCAN ground state, with core levels and field gradients, in VASP (180 atoms): 2,880 s on 16 vCPUs (AMD EPYC)."]}